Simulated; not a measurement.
{"formula": "SrPtF6", "space_group": "R-3m", "property": "electronic permittivity and Born charges", "method": {"name": "HSE06 perturbation theory, with the ions held, on the structure from r²SCAN", "program": "dft", "known_error": "In our tests of HSE06 on 19 crystals without moments, the electronic permittivity was typically 2% from the measured one, and at worst 35% too low."}, "notes": ["The indices and the reflectance, at normal incidence, hold well below the gap and above the vibrations, and the polarisability is by Clausius and Mossotti's relation. A single permittivity is a mean over directions, and the single index and the reflectance follow from the mean electronic permittivity. The principal indices are listed lowest first, and the birefringence is their spread.", "Tensors have x along a and y in the plane of a and b, and a Born tensor is that of the atom at its site's listed position, with a row for each direction of the field.", "The values leave out spin–orbit coupling.", "The remaining notes are on the crystal's structure and ground state.", "In our tests on compounds of Rh, Ir, Pd, Pt or Au with oxygen or a halogen, the gap in r²SCAN was typically 30 to 50% narrower than HSE06's, which may itself be too wide.", "With spin–orbit coupling a gap in r²SCAN is usually too narrow, so it needn't be nearer the real one than the gap without."], "caution": "Some of these results are doubtful; see the notes after them.", "values": {"electronic_permittivity": 2.6, "refractive_index": 1.61, "principal_refractive_indices": [1.58, 1.58, 1.676], "birefringence": 0.096, "reflectance_below_the_gap": 0.055, "electronic_polarisability_Å3_per_formula_unit": 8.83, "electronic_permittivity_tensor": [[2.5, 0, 0], [0, 2.5, 0], [0, 0, 2.81]], "born_charges_e": [{"site": "Sr", "mean": 2.72, "tensor": [[2.67, 0, 0], [0, 2.67, 0], [0, 0, 2.83]]}, {"site": "Pt", "mean": 3.13, "tensor": [[2.86, 0, 0], [0, 2.86, 0], [0, 0, 3.66]]}, {"site": "F", "mean": -0.98, "tensor": [[-1.16, 0.41, -0.5], [0.41, -0.69, 0.29], [-0.52, 0.3, -1.08]]}]}, "structure": {"cell": {"a": 7.232, "c": 7.043}, "sites": [["Sr", "3a", 0, 0, 0], ["Pt", "3b", 0, 0, 0.5], ["F", "18h", 0.119, 0.881, 0.6764]], "relaxed_in": "r²SCAN", "starting_structure": "a calculated one from the Alexandria database"}, "ground_state": {"method": "r²SCAN", "program": "dft", "energy_above_hull_meV_per_atom": 9, "magnetic_order": "none"}, "notes_on_the_results": {"notes": ["The structure's stability wasn't tested in HSE06. In r²SCAN a vibration at Γ is imaginary, at 66i cm⁻¹.", "The remaining notes are on the crystal's structure and ground state.", "The crystal lies 9 meV per atom above another structure of this formula, one from our own calculations in space group R-3."]}, "run_times": {"this_property": ["HSE06 single point (8 atoms, 3×3×3 k-mesh): 6 s on 16 vCPUs (AMD EPYC).", "HSE06 DFPT permittivity and Born charges with their ground state (8 atoms, 3×3×3 k-mesh, further k-points of its own for the field's response): 17 s on 16 vCPUs (AMD EPYC).", "Together these used 6.1 vCPU-minutes."]}}